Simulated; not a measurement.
{"subject": "Segregation of Cl in place of Co to the coincidence interface of Si-terminated CoSi2(111) with Ta-terminated WC-type TaN(0001)", "series": ["Guests in place of Co at the coincidence interface of Si-terminated CoSi2(111) with Ta-terminated WC-type TaN(0001), in which the guest changes", "Cl in place of Co at the interfaces of CoSi2 (fluorite), in which the other material or the faces that meet changes"], "method": "Plane-wave PAW r²SCAN, at a cutoff of 510 eV, with no spin–orbit coupling, zero-point energy or entropy. The periodic cell has 189 sites and one guest for every 0.86 nm² of the interface, 9.9 Å from its images. Its size is fixed, and its second interface, whose atoms are held, is 15.5 Å away across the CoSi2. The learned potential PET-MAD proposed forms at the interface from 50 starts. r²SCAN relaxed 8 of those forms, mostly the likeliest to be lowest. The perfect crystal, in a cell of 96 sites, was searched likewise. Throughout, the perfect crystal included, the guest replaces one Co atom. It may prefer another sort of site, which isn't compared here. A guest beside a vacancy wasn't tried, and a large one may lie lower there. Nor was it tried on the sites of the TaN or inside that, where it may lie lower. Relaxations ran to 0.015 eV/Å, looser than the program's default, on 4 k-points with a Gaussian smearing of 0.25 eV. Each energy is a single point on 24 k-points, at a smearing of 0.15 eV, with a search for lower electronic states, extrapolated to no smearing. In those the program solves a few k-points and interpolates to the rest, which isn't its default, and the search's trials take a coarser mesh. The other cells' meshes are about as dense. The other methods are such single points on r²SCAN's lowest structures, scaled to their own volume of CoSi2: PBEsol (480 eV, lengths × 0.9993) and RPBE (480 eV, lengths × 1.0144). Neighbours are an element's atoms up to 1.25 times as far as its nearest. A segregation energy is a form's energy less that of the guest's lowest form in the perfect crystal, so a negative one means that the interface binds it. The perfect crystal's lowest form was also relaxed in r²SCAN in a cell of 324 sites. That changes its lowest energy by -0.15 eV in r²SCAN, and the segregation energies count from there. PBEsol and RPBE take r²SCAN's change. Whether the guest would dissolve or precipitate isn't tested.", "known_errors": "In our tests on 6 cases at interfaces, twice the area moved the lowest segregation energy by 0.04 eV on average (8% of the mean size, and at most 0.11 eV), and the change in the work of separation by 0.07 eV on average (8% of the mean size, and at most 0.18 eV). Harder searches on other potentials found a form over 0.05 eV lower, in the bulk or at the interface, in none of 20 random cases, and on the faces in 4 of 20. None of those tests had a compound wire or SiO2. ", "lab_check": "Too few measurements could be compared to pass or fail our segregation energies at interfaces. Against the only one, a loosely measured enthalpy at Al's interface with Al₂O₃, r²SCAN bound the guest too weakly, by 57% of the measured size.", "clean_interface": {"method": "r²SCAN", "surface_cells_of_wire_and_partner": [7, 12], "angle_between_their_shortest_lattice_vectors_deg": 10.9, "wire_strain_percent": 0, "partner_principal_strains_percent": [-2.2, -2.2], "wire_thickness_A": 15.5, "partner_thickness_A": 11.0, "wire_atoms_in_a_full_layer": 21, "wire_atoms_added_at_the_interface": 0, "wires_outer_layers": [{"atoms": 21, "spacing_from_the_partners_first_layer_A": 2.78}], "pairs_across_the_interface": {"Co-N": {"shortest_A": 3.96}, "Co-Ta": {"shortest_A": 2.75, "within_3.55_A": {"pairs_per_nm2": 21.0, "mean_A": 3.06}}, "Si-N": {"shortest_A": 3.57}, "Si-Ta": {"shortest_A": 2.42, "within_3.37_A": {"pairs_per_nm2": 25.7, "mean_A": 2.79}}}, "a_layer_of_the_wire": "It has 3 planes, over which its values are means. The outermost plane is 2.15 Å from the partner's first layer.", "work_of_separation_J_m2": 3.88, "work_of_parting_one_layer_within_the_wire_J_m2": 2.96, "found_by": "learned potentials' searches over translations and the number of the wire's formula units, with the lowest forms relaxed in r²SCAN. The orientation and termination were chosen, and the interface was kept sharp."}, "in_the_perfect_crystal": [{"form": "in place of Co", "r²SCAN": {"site_without_the_guest": {"neighbours": "8 Si at a mean 2.30 Å", "Voronoi_volume_A3": 10.6}, "guest_to_neighbours_A": {"Si": [2.61, 2.61, 2.61, 2.61, 2.61, 2.61, 2.61, 2.61]}, "guest_Voronoi_volume_A3": 15.4, "largest_move_of_the_host_A": 0.31, "guest_Bader_charge_e": -0.88}}], "at_the_interface": [{"form": "in place of Co, 0.7 Å from the plane", "such_places_per_nm2": 1.17, "r²SCAN": {"site_without_the_guest": {"neighbours": "7 Si at a mean 2.27 Å", "Voronoi_volume_A3": 11.2}, "guest_off_that_site_A": 1.47, "guest_to_neighbours_A": {"Ta": [2.4, 2.45, 2.68], "Si": [2.77, 2.78, 2.8, 3.04, 3.06], "Co": [3.3, 3.4, 3.71, 3.78]}, "guest_Voronoi_volume_A3": 17.5, "largest_move_of_the_host_A": 2.06, "guest_Bader_charge_e": -0.79, "segregation_energy_eV": -0.26}}, {"form": "in place of Co, 0.7 Å from the plane (the roomiest site)", "such_places_per_nm2": 1.17, "r²SCAN": {"site_without_the_guest": {"neighbours": "7 Si at a mean 2.39 Å and 3 Ta at a mean 3.03 Å", "Voronoi_volume_A3": 12.5}, "guest_off_that_site_A": 0.96, "guest_to_neighbours_A": {"Ta": [2.39, 2.45, 2.61], "Si": [2.78, 2.82, 2.82, 3.03, 3.03, 3.45]}, "guest_Voronoi_volume_A3": 17.5, "largest_move_of_the_host_A": 1.61, "guest_Bader_charge_e": -0.79, "segregation_energy_eV": -0.21}}, {"form": "in place of Co, 0.7 Å from the plane", "such_places_per_nm2": 1.17, "r²SCAN": {"site_without_the_guest": {"neighbours": "7 Si at a mean 2.36 Å and 3 Ta at a mean 3.12 Å", "Voronoi_volume_A3": 12.4}, "guest_off_that_site_A": 0.95, "guest_to_neighbours_A": {"Ta": [2.37, 2.43, 2.58], "Si": [2.75, 2.76, 2.9, 3.0, 3.03, 3.36]}, "guest_Voronoi_volume_A3": 17.2, "largest_move_of_the_host_A": 1.29, "guest_Bader_charge_e": -0.8, "segregation_energy_eV": -0.21}}, {"form": "in place of Co, 0.5 Å from the plane", "such_places_per_nm2": 1.17, "r²SCAN": {"site_without_the_guest": {"neighbours": "7 Si at a mean 2.34 Å and 3 Ta at a mean 3.02 Å", "Voronoi_volume_A3": 11.8}, "guest_off_that_site_A": 0.99, "guest_to_neighbours_A": {"Ta": [2.31, 2.35, 2.55], "Si": [2.61, 2.75, 2.84, 3.22, 3.24], "Co": [3.14, 3.21, 3.61], "N": [3.15]}, "guest_Voronoi_volume_A3": 16.5, "largest_move_of_the_host_A": 1.06, "guest_Bader_charge_e": -0.81, "segregation_energy_eV": 0.64}}, {"form": "in place of Co, 1.9 Å from the plane (the tightest site)", "such_places_per_nm2": 1.17, "r²SCAN": {"site_without_the_guest": {"neighbours": "7 Si at a mean 2.23 Å and 1 Ta at a mean 2.94 Å", "Voronoi_volume_A3": 10.5}, "guest_off_that_site_A": 0.54, "guest_to_neighbours_A": {"Si": [2.4, 2.58, 2.6, 2.72, 2.76, 2.84, 2.87], "Ta": [2.61]}, "guest_Voronoi_volume_A3": 16.4, "largest_move_of_the_host_A": 1.08, "guest_Bader_charge_e": -0.87, "segregation_energy_eV": 0.75}}, {"form": "in place of Co, 1.5 Å from the plane", "such_places_per_nm2": 1.17, "r²SCAN": {"site_without_the_guest": {"neighbours": "7 Si at a mean 2.32 Å and 3 Ta at a mean 3.08 Å", "Voronoi_volume_A3": 11.5}, "guest_off_that_site_A": 0.47, "guest_to_neighbours_A": {"Si": [2.35, 2.53, 2.61, 2.68, 2.79, 2.89], "Ta": [2.61]}, "guest_Voronoi_volume_A3": 16.4, "largest_move_of_the_host_A": 0.77, "guest_Bader_charge_e": -0.89, "segregation_energy_eV": 0.9}}], "lowest_form": {"segregation_energy_eV": {"r²SCAN": -0.26, "PBEsol": -0.44, "RPBE": -0.41}, "agreement": "The methods agree on the sign. In r²SCAN, PBEsol and RPBE the interface binds the guest. They span 0.18 eV, or 41% of the largest."}, "cohesion": {"method": "The cell is parted between its two materials by 13 Å of vacuum, with a dipole correction, and relaxed. The change in the work of separation is the guest's energy on the faces less that in its lowest form at the interface (Rice and Wang's measure), so a positive one strengthens it and a negative one embrittles it. This is ideal brittle parting, with no plasticity, and it matters only as far as the guest gathers there. r²SCAN relaxed 3 of the potential's forms on the faces. The two materials stay joined at the cell's second interface.", "lab_check": "This sort missed its lab check, of the sign of a guest's effect on adhesion. With the guest in the lowest form that counted on either face, r²SCAN (in some cases r²SCAN+rVV10) had the right sign in 12 of 13 cases where it lowers a measured adhesion, and in 6 of 11 where it raises one (3 of 11 before we found values on oxides' faces unsound, and stopped counting them). With the guest kept on the wire's face those were 9 of 13 and 9 of 11. Most of the measurements are loose, and a bare face can be far more reactive than a real one.", "with_the_guest_on_the_face_of_the_wire": {"form": "1.8 Å beyond the outermost plane of the face of CoSi2, with one Co site left empty 2.7 Å away", "r²SCAN": {"site_without_the_guest": {"neighbours": "7 Si at a mean 2.28 Å"}, "guest_off_that_site_A": 2.7, "guest_to_neighbours_A": {"Si": [2.1]}, "largest_move_of_the_host_A": 0.19, "guest_Bader_charge_e": -0.76, "change_in_work_function_eV": 0.01, "segregation_energy_eV": -3.9}, "change_in_work_of_separation_eV_per_guest": {"r²SCAN": -3.64, "PBEsol": -3.01, "RPBE": -3.25}, "at_this_coverage": {"r²SCAN": {"J_m2": -0.68, "percent_of_the_clean_work": -17.6}}, "agreement": "The methods agree on the sign. In r²SCAN, PBEsol and RPBE it lowers the work of this parting, which isn't the easiest. They span 0.63 eV, or 17% of the largest."}, "with_the_guest_on_the_face_of_the_other_material": {"form": "1.9 Å beyond the outermost plane of the face of TaN, with one Co site left empty on the other face", "r²SCAN": {"site_without_the_guest": {"neighbours": "7 Si at a mean 2.28 Å"}, "guest_to_neighbours_A": {"Ta": [2.53, 2.53, 2.53], "N": [3.31]}, "largest_move_of_the_host_A": 0.13, "guest_Bader_charge_e": -0.69, "change_in_work_function_eV": -0.3, "segregation_energy_eV": -5.36}, "change_in_work_of_separation_eV_per_guest": {"r²SCAN": -5.1, "PBEsol": -4.45, "RPBE": -4.49}, "at_this_coverage": {"r²SCAN": {"J_m2": -0.95, "percent_of_the_clean_work": -24.6}}, "agreement": "The methods agree on the sign. In r²SCAN, PBEsol and RPBE it lowers the work of separation of the interface. They span 0.65 eV, or 13% of the largest."}, "notes_on_the_results": {"doubts": ["The clean CoSi2 parts more easily within itself, so this isn't where the joint would break, and its own atoms may also gain by staying on the other face."]}}, "structure": {"about": "The lowest form at the interface, relaxed in r²SCAN, in Å, from the guest outwards. The interface is normal to z.", "cell": [[9.396, 3.255, 0.0], [-7.517, 6.51, 0.0], [-0.164, 0.915, 26.537]], "atoms": "Cl 0.00 0.00 0.00; Ta -1.23 -0.73 1.93; Ta 0.62 1.42 1.90; Ta 1.52 -1.27 1.80; Si 0.68 -1.91 -1.88; Si -1.41 1.54 -1.84; Si 2.74 -0.46 -0.39; Si 0.79 2.92 -0.20; Si -2.69 -1.45 0.02; Co -1.19 -2.87 -1.10; Co -3.22 0.43 -1.02; Si 2.61 1.44 -1.82; Si 0.74 0.43 -3.39; Ta -2.20 1.99 1.86; N -0.95 0.89 3.37; Co 2.49 -2.64 -0.75; Co -1.30 3.48 -0.73; N -0.02 -1.83 3.34; N 1.87 0.34 3.31; Ta -0.40 -3.43 1.86; Ta 3.45 0.90 1.81; Si -3.01 -1.73 -2.12; Si 0.70 -4.05 -0.34; Si -3.32 2.57 -0.35; Co -1.14 1.51 -4.02; Ta -4.04 -0.15 1.88; Co 0.73 -1.71 -4.07; Ta -0.36 4.12 1.87; N -2.83 -1.27 3.35; N 0.93 3.06 3.29; Si -1.18 -2.84 -3.41; Si -3.10 0.45 -3.37; Co 4.78 0.43 -0.70; N 2.79 -2.36 3.23; Ta 4.36 -1.82 1.63; Ta -1.28 -0.74 4.78; Ta 0.61 1.43 4.77; Si 2.60 -2.80 -3.26; Si -1.19 3.68 -3.25; Co 2.63 1.49 -4.07; Si -1.15 -0.63 -4.89; Si 4.50 -1.73 -1.70; Ta 1.54 -1.28 4.74; N -3.78 1.46 3.31; N -1.92 3.60 3.29; Si -5.22 -0.60 -0.30; Co -3.05 -1.71 -4.23; Si 0.72 2.59 -4.87; Si 2.62 -0.67 -4.86; Si -5.02 1.54 -1.86; N 3.74 2.53 3.28; Si 4.51 0.44 -3.28; Ta -2.22 1.97 4.76; N 4.65 -0.21 3.29; Ta -0.34 -3.46 4.75; Ta 3.42 0.89 4.73; Ta -5.05 2.56 1.79; Co 4.48 -1.72 -3.98; Si 0.69 -3.89 -4.88; Ta -4.10 -0.19 4.75; Si -3.02 2.64 -4.84; Ta -0.34 4.14 4.75; N -0.96 0.89 6.22; Ta 2.48 3.60 4.72; N -0.02 -1.83 6.20; N 1.85 0.34 6.21; Ta 6.21 0.32 1.94; Co -4.93 1.59 -4.11; Si 6.56 -0.91 -0.27; Si -1.15 1.54 -6.36; Si 0.73 -1.70 -6.39; Ta 4.35 -1.83 4.70; N -2.84 -1.28 6.20; N 0.91 3.05 6.20; Si -4.94 -0.61 -4.89; Co -6.89 0.40 -1.27; Si 2.61 1.55 -6.38; Ta -6.91 0.37 1.72; N 2.79 -2.37 6.18; Co -1.14 -0.61 -7.16; Ta -5.04 2.52 4.72; Si -3.04 -1.70 -6.48; N -3.79 1.44 6.19; N -1.92 3.60 6.18; Co 2.62 -0.61 -7.13; N -6.61 1.98 3.26; Co 0.72 2.62 -7.14; N 3.73 2.52 6.18; Si -6.82 0.45 -3.48; N 4.66 -0.20 6.18; Ta -1.27 -0.75 7.66; Ta 6.23 0.34 4.76; Ta 0.60 1.42 7.70; Ta 1.54 -1.29 7.65; Si 4.49 -1.71 -6.34; Si 0.74 0.47 -7.91; Si 6.32 -0.64 -4.89; Co 0.72 -3.86 -7.14; Co -3.02 2.64 -7.11; Ta -2.22 1.97 7.66; Si -4.92 1.56 -6.40; N 7.48 -0.76 3.34; Ta -0.34 -3.46 7.63; Ta 3.41 0.89 7.64; Si -3.03 0.48 -7.89; Si -1.16 -2.78 -7.92; Si 8.19 -1.74 -1.91; Ta -4.10 -0.20 7.63; Ta -0.35 4.13 7.64; Co -4.93 -0.60 -7.16; Si 2.62 -2.78 -7.88; Ta 2.47 3.59 7.65; Si -1.15 3.72 -7.91; Ta 4.35 -1.83 7.62; Si 4.48 0.48 -7.92; N -0.96 0.87 9.13; N -0.01 -1.86 9.07; N -6.60 1.96 6.18; Co 8.17 -1.75 -4.13; N 1.85 0.34 9.13; Ta -5.04 2.51 7.65; Si -1.11 -0.61 -9.43; N -2.83 -1.30 9.04; Co 6.35 -0.62 -7.17; N 0.90 3.05 9.13; N 7.49 -0.75 6.19; N 2.77 -2.38 9.08; Si 2.63 -0.57 -9.41; Si 0.71 2.65 -9.42; Ta 6.23 0.34 7.63; N -1.94 3.59 9.06; N -3.78 1.44 9.08; N 3.74 2.53 9.06; N 4.66 -0.19 9.03; Si 0.73 -3.84 -9.42; Si -3.01 2.67 -9.40; Co 0.75 0.49 -10.21; Si -6.81 0.48 -7.89; Si 8.23 -1.70 -6.42; Co -2.98 0.48 -10.18; Si -4.90 -0.60 -9.43; Ta -1.28 -0.79 10.54; Co -1.14 -2.77 -10.22; Ta 1.49 -1.30 10.57; Co 2.63 -2.72 -10.17; Ta 0.59 1.42 10.79; Co -1.15 3.75 -10.22; Ta -2.21 2.01 10.57; Ta -0.38 -3.54 10.48; Ta 3.44 0.90 10.53; Si 0.74 -1.67 -10.97; Si -1.13 1.59 -10.97; Co 4.51 0.50 -10.22; Ta -4.02 -0.20 10.49; Ta -0.38 4.15 10.53; Si 2.62 1.58 -10.97; N -6.60 1.95 9.08; Si 6.38 -0.59 -9.44; Ta 2.50 3.55 10.57; Ta 4.31 -1.77 10.48; Si -3.00 -1.67 -10.98; N 7.47 -0.77 9.03; Si -4.90 1.58 -10.76; Si 4.50 -1.66 -10.98; Ta -5.05 2.51 10.63; Si -1.14 -4.94 -10.99; Ta 6.23 0.33 10.54; Co -6.82 0.48 -10.18; Si 0.75 0.51 -12.45; Si -2.98 0.51 -12.41; Si -1.32 0.47 12.70; Si -1.08 -2.75 -12.44; Si 2.38 0.25 12.69; Si 2.62 -2.71 -12.41; Si 0.75 -2.95 12.66; Co 0.50 -0.73 13.16; Si 0.72 3.56 12.69; Si 4.50 0.55 -12.44; Co -1.24 2.59 13.16; Co -3.16 -0.74 13.10; Si -3.28 3.48 12.66; Co 2.51 2.43 13.15; Si -5.09 0.50 12.67; Co -1.30 -4.00 13.08; Co 4.35 -0.73 13.09; Co -4.89 1.60 -12.95; Si -6.78 0.49 -12.41; Si 6.37 -2.77 -12.44; Si 6.22 0.35 13.00"}, "run_times": ["relaxations with the learned potential PET-MAD, which propose the guest's sites, 3 runs (96 to 189 atoms): 46 to 769 s each on 16 vCPUs (AMD EPYC).", "r²SCAN relaxation, 20 runs (96 to 189 atoms): 48 to 5,920 s each on 8 vCPUs (AMD EPYC, Intel Xeon).", "r²SCAN single point, with a search for lower electronic states, in the DFT code, 4 runs (96 atoms): 340 to 477 s each on 8 vCPUs (AMD EPYC).", "PBEsol stresses of the perfect crystal, for its lattice, in the DFT code (3 atoms): 6 s on 16 vCPUs (AMD EPYC).", "PBEsol single point, with a search for lower electronic states, in the DFT code, 2 runs (96 atoms): 275 to 633 s each on 8 vCPUs (AMD EPYC, Intel Xeon).", "RPBE stresses of the perfect crystal, for its lattice, in the DFT code (3 atoms): 6 s on 16 vCPUs (AMD EPYC).", "RPBE single point, with a search for lower electronic states, in the DFT code, 2 runs (96 atoms): 217 to 225 s each on 8 vCPUs (AMD EPYC).", "r²SCAN single point, with a search for lower electronic states, in the DFT code, 2 runs (189 atoms): 69 to 684 s each on one H200.", "r²SCAN single point, with a search for lower electronic states, in the DFT code, 6 runs (189 atoms): 1,311 to 2,290 s each on 16 vCPUs (AMD EPYC, Intel Xeon).", "PBEsol single point, with a search for lower electronic states, in the DFT code, 3 runs (189 atoms): 34 to 65 s each on one H100.", "PBEsol single point, with a search for lower electronic states, in the DFT code, 2 runs (189 atoms): 41 to 43 s each on one H200.", "RPBE single point, with a search for lower electronic states, in the DFT code, 3 runs (189 atoms): 37 to 50 s each on one H100.", "RPBE single point, with a search for lower electronic states, in the DFT code, 2 runs (189 atoms): 30 to 46 s each on one H200.", "r²SCAN relaxation (189 atoms): 21 s on one H200.", "r²SCAN relaxation, 5 runs (189 to 324 atoms): 11 to 27 s each on one H100.", "r²SCAN single point, with a search for lower electronic states, in the DFT code, 4 runs (189 to 324 atoms): 81 to 607 s each on one H100."]}